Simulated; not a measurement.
{"formula": "Cu2CdGeTe2Se2", "space_group": "Fmm2", "property": "point defect", "of": {"defect": "Cd vacancy"}, "method": {"name": "r²SCAN+rVV10 supercell at one k-point, searched from several starting structures in PBEsol, corrected for its size, and set against HSE06's band edges", "program": "VASP 6.6.1, with our DFT code for the band edges and the permittivity, and pydefect 0.10.1 for the correction", "known_error": "This sort of defect wasn't checked systematically, but donors' levels deeper than 0.1 eV were 0.4 eV from measured ones on average, and anion vacancies' 0.6 eV; formation energies were 0.5 eV off for Schottky and Frenkel pairs, nearly all in halides, and a like calculation of neutral oxygen vacancies was 0.8 eV off; those tests had no host whose gap r²SCAN closes."}, "notes": ["Charges from +2 to −2 were calculated, in a supercell of 48 atoms whose images lie 11.0 Å apart. There, at one mean-value k-point, away from Γ, VASP relaxed twelve defect structures with PBEsol, and then, with r²SCAN+rVV10, the best at each charge that the defect held. A relaxation stops, often at its first step in the second functional, once it is predicted to gain under 4 meV more in the first or 8 meV in the second, and that gain is counted. One that runs out of steps may have up to 50 meV left. The size correction (after Kumagai and Oba) uses a static permittivity of 12.8 to 13.6 by axis, from our DFT code's perturbation theory with r²SCAN. That functional gives this crystal a direct gap of only 0.06 eV, so the permittivity is a rough one, from a coarse k-mesh that avoids the points of high symmetry.", "At a charge of 0 or above, the vacancy's holes can bond the anions around it in many ways. So further starting structures brought those anions together, or moved one towards the empty site. The most promising new structures, if any, were also relaxed in r²SCAN+rVV10, and count where it finds them clearly lower. A still lower one isn't ruled out.", "The remaining notes are on the crystal's structure and ground state.", "r²SCAN+rVV10 puts Cu's and Ag's filled d levels too high, so such a compound's gap is typically 0.6 to 1.1 eV too narrow, and can close."], "caution": "Some of these results are doubtful; see the notes after them.", "values": {"host_band_gap_eV": 0.61, "stable_charges": [0, -1, -2], "transition_levels": [{"charges": "0/-1", "above_valence_band_eV": 0.03, "below_conduction_band_eV": 0.58, "kind": "shallow acceptor"}, {"charges": "-1/-2", "above_valence_band_eV": 0.12, "below_conduction_band_eV": 0.49, "kind": "shallow acceptor"}], "formation_energy_with_fermi_level_at_valence_band_top_eV": {"0": 1.2, "-1": 1.23, "-2": 1.35}, "formation_energy_with_fermi_level_in_mid_gap_eV": 0.74, "growth_for_these_energies": {"favours_the_defect": "most", "chemical_potentials_from_elements_at_0_K_eV": {"Cd": -1.0}, "in_equilibrium_with": ["the phases into which the crystal would decompose, in its place", "solid CdSe from the Materials Project", "solid GeTe from Alexandria", "solid Cu₅Ge₂Se₇ (structure by analogy)", "solid Cu₃GeTe₄ (structure by analogy)", "solid Cd₂GeSe₄ (structure by analogy)"]}, "opposite_growth": {"chemical_potentials_from_elements_at_0_K_eV": {"Cd": -0.95}, "in_equilibrium_with": ["the phases into which the crystal would decompose, in its place", "elemental Ge", "solid CdSe from the Materials Project", "solid GeTe from Alexandria", "solid Cu₅Ge₂Se₇ (structure by analogy)", "solid Cu₃GeTe₄ (structure by analogy)"], "adds_to_formation_energy_eV": 0.06}}, "structure": {"cell": {"a": 8.407, "b": 8.452, "c": 11.439}, "sites": [["Cu", "8b", 0.25, 0.25, 0], ["Cd", "4a", 0, 0, 0.2255], ["Ge", "4a", 0, 0, 0.732], ["Te", "8c", 0, 0.2381, 0.8752], ["Se", "8d", 0.2285, 0, 0.6016]], "relaxed_in": "r²SCAN+rVV10", "starting_structure": "a calculated one from the Open Quantum Materials Database"}, "ground_state": {"method": "r²SCAN+rVV10", "program": "our DFT code", "energy_above_hull_meV_per_atom": 30, "magnetic_order": "none"}, "notes_on_the_results": {"notes": ["Aligned by the mean electrostatic potential, HSE06's valence-band top lies 0.42 eV below r²SCAN+rVV10's, and its conduction-band bottom 0.15 eV above r²SCAN+rVV10's, whose gap is 0.04 eV with the supercell's settings. Since its bands meet or nearly do, r²SCAN+rVV10's edges needn't be the same states as HSE06's, so whatever rests on them is rough. Spin–orbit coupling is left out, and may narrow that gap by up to a few tenths of an eV. Unless it is said below, a deep level stays put while those edges move, so its depth changes by that edge's shift.", "The level (0/−1) is shallow: no deeper state of its hole was found by a search that began in PBEsol, and a hydrogen-like model with a calculated band mass of 0.39 free-electron masses binds it by roughly 0.03 eV. The level (−1/−2) is shallow: no deeper state of its hole was found by a search that began in PBEsol, and a hydrogen-like model with a calculated band mass of 0.39 free-electron masses binds it by roughly 0.12 eV.", "At a charge of −2, its 2 nearest Se (at first 2.69 Å away) move about 0.15 Å inwards, and its 2 nearest Te (at first 2.80 Å away) move about 0.35 Å inwards.", "These energies put the crystal 30 meV per atom above its competing phases of other formulas, which is within the functional's error, so it is taken as level with them, which narrows the chemical potentials' range or fixes them.", "With so narrow a gap in r²SCAN the bands are far from parabolic, so the band mass is rough, and so is a shallow level's depth."]}, "run_times": {"this_property": ["Our DFT code, r²SCAN single point, 2 runs (8 atoms): 12 s (4×4×4 k-mesh) and 37 s (432 k-points) on 4 vCPUs (AMD EPYC).", "Our DFT code, r²SCAN single point with band energies (8 atoms, 245 k-points, bands at 183 k-points): 16 s on 16 vCPUs (AMD EPYC).", "Our DFT code, r²SCAN single point with band energies, 3 runs (8 atoms): from 17 s (5×5×5 k-mesh, bands at 4 k-points) to 25 s (245 k-points, bands at 4 k-points) on 4 vCPUs (AMD EPYC), summing to 64 s.", "Our DFT code, HSE06 single point with band energies, 2 runs (8 atoms, 75 k-points): 90 s (bands at 4 k-points) and 1.7 min (bands at 3 k-points) on 16 vCPUs (AMD EPYC).", "Our DFT code, HSE06 single point (8 atoms, 75 k-points): 66 s on 16 vCPUs (AMD EPYC).", "Our DFT code, r²SCAN DFPT permittivity and Born charges with their ground state (8 atoms, 45 k-points): 14 min on 4 vCPUs (AMD EPYC).", "Our DFT code, r²SCAN DFPT Γ-point phonons with their ground state (8 atoms, 45 k-points): 14 min on 16 vCPUs (AMD EPYC).", "pydefect, finite-size charge corrections, 6 runs: 2 to 3 s each on 4 vCPUs, summing to 13 s.", "Its runs, timed or not, include those on the perfect crystal, and any on an element, but not those behind its hull of competing phases."]}}